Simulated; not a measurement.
{"formula": "YCo2Al2", "space_group": "I4/mmm", "property": "relaxed structure and formation energy", "method": {"name": "r²SCAN", "program": "dft", "known_error": "On magnetic metals in our tests, it missed measured formation enthalpies by 0.08 eV per atom and volumes by 2% on average. Its competing phases and elements may have used any of our builds. Put on one zero, their energies agreed within 0.13 meV per atom in nine of ten, but about one magnetic run in fifty ended in another state."}, "notes": ["A learned potential took the relaxation's first steps, and DFT finished it. No distortion of lower symmetry was looked for, except any that an order of spins or orbitals brings, so the crystal may be unstable against one.", "The hull is built from a list of measured and predicted phases of these elements, in the same method. Most of those were relaxed by a learned potential and then loosely by DFT, which in a few left the potential's cell as it was.", "In our tests the cohesive energies of 22 transition metals missed by 0.4 eV per atom on average, and a compound carries its elements' errors in proportion.", "The states at the Fermi level are averaged over about 0.1 eV.", "The formation energy is relative to hcp Y (ferromagnetic in r²SCAN, unlike the real metal; the moments lower that metal by about 40 meV per Y atom), ferromagnetic fcc Co (lower in r²SCAN than its usual form) and fcc Al.", "Our list of phases has no other structure of this formula, so none was compared.", "r²SCAN puts the magnetic metals Cr, Fe and Co too low in energy beside many of their compounds, so one that has been made can seem unstable, most of all where that element is among its competing phases. In our tests, the formation energies of CoSb, Co₂P, Zr₂Co, HfCo₂, FeGe, FeSi and Cr₃Si lay about 0.1 to 0.2 eV per atom above measured ones, but those of Pt's alloys with Cr or Fe (CrPt₃, FePt, FePt₃ and Fe₃Pt) lay about as far below.", "r²SCAN can give a metal moments that are too large, or that the real one lacks, and can choose the wrong order."], "caution": "Some of these results are doubtful; see the notes after them.", "values": {"formation_energy_eV_per_atom": -0.336, "energy_above_hull_meV_per_atom": 110, "cohesive_energy_eV_per_atom": 4.49, "band_gap_eV": 0.0, "states_at_fermi_level_per_eV_per_atom": 0.68, "unenhanced_sommerfeld_coefficient_mJ_per_K2_per_mol_of_atoms": 1.6, "density_g_per_cm3": 5.36, "volume_Å3_per_atom": 16.15, "magnetic_order": "antiferromagnetic", "kind_of_order_is_decided_in_this_method": true, "net_moment_μB_per_formula_unit": 0.0, "dimensions_of_bonding": 3, "is_polar": false, "nearest_neighbours_Å": {"Co–Co": 2.17, "Co–Al": 2.45, "Y–Co": 3.05}, "neighbours": {"Y": "8 Co at 3.05 Å and 8 Al at 3.20 Å", "Co": "1 Co at 2.17 Å, 4 Al at 2.45 Å and 4 Y at 3.05 Å", "Al": "4 Co at 2.45 Å, 4 Al at 2.85 Å and 4 Y at 3.20 Å [distorted cuboctahedron]"}, "lowest_mixture_of_other_formulas": [{"formula": "Y7Co6Al7", "space_group": "P4/mbm", "share_of_atoms": 0.542, "formation_energy_eV_per_atom": -0.397, "structure_is_by_analogy": true}, {"formula": "CoAl", "space_group": "Pm-3m", "share_of_atoms": 0.42, "formation_energy_eV_per_atom": -0.537, "structure_is_from": "the Materials Project"}, {"formula": "Y3Co8", "space_group": "Im-3m", "share_of_atoms": 0.037, "formation_energy_eV_per_atom": -0.14, "structure_is_by_analogy": true}], "energy_above_that_mixture_meV_per_atom": 110}, "structure": {"cell": {"a": 4.032, "c": 9.936}, "sites": [["Y", "2a", 0, 0, 0], ["Co", "4e", 0, 0, 0.3908], ["Al", "4d", 0, 0.5, 0.25]], "relaxed_in": "r²SCAN", "before_relaxation": {"source": "a calculated one from the Alexandria database", "space_group": "I4/mmm", "cell": {"a": 3.966, "c": 10.26}, "sites": [["Y", "2a", 0, 0, 0], ["Co", "4e", 0, 0, 0.3917], ["Al", "4d", 0, 0.5, 0.25]]}}, "notes_on_the_results": {"notes": ["In its magnetic order, a distortion strains the crystal by up to 0.8%, which is averaged out in the structure that is given."]}, "run_times": {"relaxation_and_ground_state": ["The learned potential PET-OMat, first guess at the structure, which DFT may not use (5 atoms): 9 s on 4 vCPUs (AMD EPYC).", "r²SCAN single point, 10 runs: from 3 s (5 atoms, 400 k-points, light settings) to 27 s (5 atoms, 1,125 k-points, spin-polarised) on 4 vCPUs, summing to 2.0 min.", "r²SCAN single point, 5 runs (spin-polarised): from 13 s (20 atoms, 144 k-points, light settings) to 66 s (20 atoms, 576 k-points) on 16 vCPUs (Intel Xeon), summing to 3.6 min.", "r²SCAN relaxation, 3 runs (5 atoms, 512 k-points, spin-polarised, 5 steps): 21 to 25 s each on 4 vCPUs (Intel Xeon), summing to 67 s.", "r²SCAN relaxation, 2 runs (spin-polarised): 28 s (10 atoms, 240 k-points, 6 steps) and 68 s (20 atoms, 144 k-points, 9 steps) on 16 vCPUs (Intel Xeon).", "r²SCAN single point, 3 runs (spin-polarised, light settings): from 17 s (10 atoms, 200 k-points) to 29 s (10 atoms, 196 k-points) on 4 vCPUs (AMD EPYC), summing to 73 s.", "r²SCAN single point (10 atoms, 288 k-points, spin-polarised, light settings): 29 s on 16 vCPUs (Intel Xeon).", "r²SCAN single point with band energies (20 atoms, 576 k-points, bands at 139 k-points, spin-polarised): 3.4 min on 16 vCPUs (Intel Xeon).", "Together these used 2.7 vCPU-hours."]}}